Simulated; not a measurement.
{"formula": "Ba3TiMo2O9", "space_group": "C2", "property": "electronic permittivity and Born charges", "method": {"name": "HSE06 perturbation theory, with the ions held, on the structure from r²SCAN+U (U = 1.4 eV on Ti and 2.7 eV on Mo), in its magnetic order", "program": "dft", "known_error": "In our tests of HSE06 on 15 magnetic insulators, beside four in which it gave no value or didn't finish, the electronic permittivity was typically 6% from the measured one, and no crystal's mean error was much over 10%, except in two compounds of Eu, whose values were 20 and 51% too high, but no tested crystal had a moment on a 4d or 5d metal."}, "notes": ["The indices and the reflectance, at normal incidence, hold well below the gap and above the vibrations, and the polarisability is by Clausius and Mossotti's relation. A single permittivity is a mean over directions, and the single index and the reflectance follow from the mean electronic permittivity. The principal indices are listed lowest first, and the birefringence is their spread.", "Tensors have x along a and y in the plane of a and b, and a Born tensor is that of the atom at its site's listed position, with a row for each direction of the field. An element's sites are numbered in the structure's order.", "The structure's stability wasn't tested in HSE06.", "The remaining notes are on the crystal's structure and ground state.", "The gap in r²SCAN+U may be too narrow, but a U on Mo or W can also open a gap in a crystal that is really a metal.", "r²SCAN+U can choose the wrong magnetic order, or give one to a crystal that really has none.", "With a U, an order of the d orbitals can distort a crystal far more than it really does."], "caution": "Some of these results are doubtful; see the notes after them.", "structure": {"cell": {"a": 9.876, "b": 5.768, "c": 7.028, "beta": 90.88}, "sites": [["Ba", "2a", 0, 0, 0], ["Ba", "4c", 0.1673, 0.4999, 0.6651], ["Ti", "2b", 0, 0.9935, 0.5], ["Mo", "4c", 0.1663, 0.5, 0.1687], ["O", "2a", 0, 0.4981, 0], ["O", "4c", 0.0802, 0.7621, 0.34], ["O", "4c", 0.0821, 0.2521, 0.3349], ["O", "4c", 0.1664, 0.0037, 0.6644], ["O", "4c", 0.248, 0.7443, 0.0032]], "relaxed_in": "r²SCAN+U (U = 1.4 eV on Ti and 2.7 eV on Mo)", "starting_structure": "a guess, made by putting other elements into another crystal's structure, and relaxing or resizing it with learned potentials"}, "values": {"electronic_permittivity": 7.73, "refractive_index": 2.78, "principal_refractive_indices": [2.602, 2.656, 3.062], "birefringence": 0.46, "reflectance_below_the_gap": 0.222, "electronic_polarisability_Å3_per_formula_unit": 33.1, "electronic_permittivity_tensor": [[8.62, 0, 1.09], [0, 6.77, 0], [1.09, 0, 7.8]], "born_charges_e": [{"site": "Ba1", "mean": 2.76, "tensor": [[2.92, 0, -0.29], [0, 2.83, 0], [0.04, 0, 2.52]]}, {"site": "Ba2", "mean": 2.84, "tensor": [[2.76, -0.07, 0.16], [-0.04, 2.79, -0.08], [-0.01, 0.01, 2.95]]}, {"site": "Ti", "mean": 7.66, "tensor": [[7.64, 0, 1.05], [0, 7.11, 0], [0.26, 0, 8.23]]}, {"site": "Mo", "mean": 5.58, "tensor": [[6.07, 0.55, 0], [0.56, 5.35, -1.18], [0.53, -1.22, 5.31]]}, {"site": "O1", "mean": -2.35, "tensor": [[-3.13, 0, -1.01], [0, -1.64, 0], [-1.01, 0, -2.29]]}, {"site": "O2", "mean": -2.94, "tensor": [[-2.35, 0.83, 0.64], [0.9, -3.36, -1.26], [0.86, -1.42, -3.1]]}, {"site": "O3", "mean": -3.21, "tensor": [[-2.43, -0.52, 0.16], [-1.03, -3.66, 1.41], [0.91, 1.91, -3.55]]}, {"site": "O4", "mean": -3.45, "tensor": [[-4.99, 0.08, -2.25], [-0.17, -1.85, -0.3], [-2.31, -0.13, -3.5]]}, {"site": "O5", "mean": -2.85, "tensor": [[-2.77, -1.74, 1.41], [-1.08, -3.43, 1.55], [0.38, 0.84, -2.34]]}]}, "ground_state": {"method": "r²SCAN+U", "program": "dft", "energy_above_hull_meV_per_atom": 0, "magnetic_order": "antiferromagnetic"}, "notes_on_the_results": {"notes": ["Those differ slightly, which adds to the error of any difference between the runs, and can by itself fail a check.", "The field's first k-mesh was too coarse, so HSE06's response is from a finer one.", "Where the gap without exact exchange is narrow or closed, as it is here, HSE06's electronic permittivity can be far off.", "The remaining notes are on the crystal's structure and ground state.", "The crystal's relaxation began in space group P-3m1 with 15 atoms in the primitive cell, and didn't keep that symmetry."]}, "run_times": {"this_property": ["HSE06 single point (30 atoms, 24 k-points, spin-polarised): 20 min on 16 vCPUs (AMD EPYC).", "HSE06 DFPT permittivity and Born charges with their ground state (30 atoms, 24 k-points, spin-polarised): 2.0 h on 32 vCPUs (Intel Xeon).", "PBEsol+U single point, 2 runs (30 atoms, 24 k-points, spin-polarised): 37 to 41 s each on 4 vCPUs (Intel Xeon).", "PBEsol+U single point (30 atoms, 108 k-points, spin-polarised): 24 s on 16 vCPUs (AMD EPYC).", "PBEsol+U search for the lowest filling of the orbitals (30 atoms, 9 k-points, spin-polarised, light settings): 3.0 min on 4 vCPUs (Intel Xeon).", "PBEsol+U single point with band energies, 4 runs (30 atoms, 108 k-points, spin-polarised): from 29 s (bands at 15 k-points) to 2.1 min (bands at 52 k-points) on 16 vCPUs, summing to 5.7 min.", "HSE06 DFPT permittivity and Born charges with their ground state (30 atoms, 72 k-points, further k-points of its own for the field's response, spin-polarised): 79 min on 32 vCPUs (Intel Xeon).", "Together these used 112 vCPU-hours."]}}